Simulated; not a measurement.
{"formula": "BaAl2Si3O4N4", "space_group": "Cmc2_1", "property": "band gap under pressure", "method": {"name": "r²SCAN, from cells of slightly less and more volume with the shape and atoms relaxed, at 0 K", "program": "dft", "known_error": "In our tests of r²SCAN on nine mostly stiff crystals without moments, the gap's dE/d ln V was on average 1.0 eV from the measured one and its dE/dP 7 meV per GPa, though a soft crystal's error per GPa can be many times that."}, "notes": ["The remaining notes are on the crystal's structure and ground state.", "The gap in r²SCAN is typically 20 to 30% too narrow, by our tests."], "caution": "Some of these results are doubtful; see the notes after them.", "structure": {"cell": {"a": 5.729, "b": 13.524, "c": 9.508}, "sites": [["Ba", "4a", 0, 0.0165, 0], ["Al", "4a", 0, 0.2873, 0.0377], ["Al", "4a", 0, 0.4736, 0.2541], ["Si", "4a", 0, 0.298, 0.4853], ["Si", "8b", 0.2445, 0.3265, 0.7606], ["O", "4a", 0, 0.4068, 0.4104], ["O", "4a", 0, 0.4068, 0.1016], ["O", "8b", 0.2494, 0.0502, 0.2592], ["N", "4a", 0, 0.2081, 0.35], ["N", "4a", 0, 0.2874, 0.8446], ["N", "8b", 0.246, 0.2893, 0.5881]], "relaxed_in": "r²SCAN", "starting_structure": "a calculated one from the Open Quantum Materials Database"}, "values": {"gap_slope_with_pressure_meV_per_GPa": 26.0, "gap_slope_with_log_volume_eV": -3.56, "least_direct_gap_slope_with_log_volume_eV": -3.49, "hydrostatic_bulk_modulus_GPa": 137}, "ground_state": {"method": "r²SCAN", "program": "dft", "energy_above_hull_meV_per_atom": 0, "band_gap_eV": 4.03, "magnetic_order": "none"}, "notes_on_the_results": {"notes": ["With 2% less and more volume (steps of 0.02 in ln V), and the shape and atoms relaxed, the pressure changes by +2.81 and −2.65 GPa, which is a bulk modulus of 137 GPa. Each 1% of volume changes a by 0.29%, b by 0.52% and c by 0.19%.", "The r²SCAN gap changes by +71 meV when squeezed and by −71 meV when stretched, so dE/d ln V is −3.56 eV and dE/dP is 26.0 meV per GPa.", "The least direct gap changes by +70 meV when squeezed and by −70 meV when stretched, so its dE/d ln V is −3.49 eV and its dE/dP is 25.5 meV per GPa.", "Its elastic constants didn't settle whether the structure is mechanically stable, and these results are for it with its symmetry kept."]}, "run_times": {"this_property": ["r²SCAN relaxation in a fixed cell, 6 runs (28 atoms, 120 k-points): from 32 s (4 steps) to 1.9 min (5 steps) on 16 vCPUs (AMD EPYC), summing to 6.3 min.", "r²SCAN single point with band energies, 3 runs (28 atoms): from 16 s (32 k-points, bands at 52 k-points) to 28 s (24 k-points, bands at 52 k-points) on 16 vCPUs (AMD EPYC), summing to 64 s.", "Together these used 2.0 vCPU-hours."]}}